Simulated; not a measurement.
{"formula": "HoFeO3", "space_group": "Pnma", "property": "relaxed structure and ground state", "method": {"name": "BLYP", "program": "our DFT code", "in_general": "The crystal is relaxed with density functional theory in our DFT code, a plane-wave PAW code, using BLYP, a GGA functional, with spin. DFT starts from a learned potential's guess (PET-MAD or PET-OMat) where that lies near the starting structure, and from the starting structure too where the guess goes far. A few collinear magnetic orders are tried wherever a moment survives, and the relaxation keeps the starting symmetry unless such an order lowers it. All this is at 0 K, for perfectly ordered crystals, without zero-point energy, spin–orbit coupling, a Hubbard U or long-range dispersion forces.", "caveats": ["Holding 4f in the core can leave false steps in formation energy against La and Lu, which keep it in the valence. We haven't measured them in BLYP. A frozen 4f shell overstates the lanthanides' contraction. In our r²SCAN tests against measured cells, insulators' volumes were typically 2% too large with Pr or Nd and 1 to 2% too small with Dy to Tm, against 0.5% too large with Y, La or Lu.", "The ground state's runs didn't search the filling of the open d or f shell, so a state of lower energy, perhaps with a gap, may have been missed.", "Our PAW files hold the 4f electrons of Ho in the core, as those of a trivalent ion, so its 4f moments and levels are left out unless a method treats that shell by name."]}, "notes": ["Ho is calculated as trivalent, with its 4f electrons held in the core, so their moment and levels are left out. Its PAW file is pslibrary's, regenerated by Quantum ESPRESSO 7.5's atomic code with an added f projector that was set by agreement with VASP.", "Holding 4f in the core can leave false steps in formation energy against La and Lu, which keep it in the valence. We haven't measured them in BLYP. A frozen 4f shell overstates the lanthanides' contraction. In our r²SCAN tests against measured cells, insulators' volumes were typically 2% too large with Pr or Nd and 1 to 2% too small with Dy to Tm, against 0.5% too large with Y, La or Lu."], "values": {"volume_Å3_per_atom": 11.66, "density_g_per_cm3": 7.65, "formation_energy_eV_per_atom": -2.529, "band_gap_eV": 0.06, "least_direct_gap_eV": 0.09, "magnetic_order_without_4f_moments": "antiferromagnetic", "net_spin_moment_without_4f_moments_μB_per_formula_unit": 0.0, "largest_atomic_spin_moment_without_4f_moments_μB": 3.01}, "structure": {"cell": {"a": 5.856, "b": 7.529, "c": 5.291}, "sites": [["Ho", "4c", 0.086, 0.25, 0.4804], ["Fe", "4a", 0, 0, 0], ["O", "4c", 0.4619, 0.25, 0.6158], ["O", "8d", 0.1732, 0.5574, 0.7006]], "relaxed_in": "BLYP", "starting_structure": "a measured one from the Crystallography Open Database", "before_relaxation": {"space_group": "Pnma", "cell": {"a": 5.591, "b": 7.602, "c": 5.278}, "sites": [["Ho", "4c", 0.068, 0.25, 0.4822], ["Fe", "4a", 0, 0, 0], ["O", "4c", 0.4605, 0.25, 0.6091], ["O", "8d", 0.1948, 0.556, 0.6924]]}}, "measured": ["Measured at an unlisted temperature: a = 5.591 Å, b = 7.602 Å and c = 5.278 Å (Marezio et al., Acta Crystallographica B 26, 2008, 1970; COD 2107086). The relaxed volume is 4.0% larger. In the measured cell, the relaxed fractional coordinates put every atom within 0.13 Å of its measured place."], "notes_on_the_results": {"notes": ["Relaxed HoFeO₃: space group Pnma, 20 atoms in the primitive cell, 11.66 Å³ per atom, 7.65 g/cm³", "Neighbours: Ho has 8 O at 2.26 to 2.64 Å [1 more O at 3.24 Å]. Fe has 6 O (2 at 1.93, 2 at 1.99 and 2 at 2.23 Å) [FeO₆ octahedron, uneven bonds, angles 87 to 93°]. O1 has 2 Fe at 1.99 Å (142° apart) and 2 Ho at 2.26 and 2.32 Å. O2 has 2 Fe at 1.93 and 2.23 Å and 3 Ho (1 at 2.31, 1 at 2.51 and 1 at 2.64 Å). The shortest Ho–Fe distance is 3.07 Å, Fe–Fe 3.76 Å and Ho–Ho 3.81 Å.", "Formation energy: −2.529 eV per atom, from hcp Ho (space group P6_3/mmc), ferromagnetic bcc Fe (space group Im-3m) and O₂ molecules.", "Magnetism: antiferromagnetic, with no net moment. Spins are opposed in half of the Fe–Fe pairs at 3.76 Å and in all at 3.95 Å. The spins form (210) layers 1.4 Å apart, two up and two down. The pairs that O bridges at over 140° are Fe–O–Fe at 3.76 Å (142°), half opposed; and Fe–O–Fe at 3.95 Å (143°), all opposed. The moments within atomic spheres, whose radii are about 0.4 of each atom's shortest bond and so grow with it, are Fe ±3.01; O1 ±0.09 and 0.00; O2 ±0.05 and ±0.01 μB. Ho's 4f moment is left out, since its 4f electrons are held in the core.", "This is the lowest state found from 23 collinear starts. On the structure relaxed from parallel spins, rougher runs with fewer k-points give the states these energies in meV per Fe, by the share of Fe–Fe pairs that are opposed: this order (half at 3.70 Å, all at 3.97 Å and none at 5.26 Å), −59; all at 3.70 Å, all at 3.97 Å and none at 5.26 Å, −53; none at 3.70 Å, all at 3.97 Å and none at 5.26 Å, −49; half at 3.70 Å, half at 3.97 Å and none at 5.26 Å, −36; parallel, 0. With each relaxed and with the full k-points, this state lies 94 meV per Fe below parallel spins. The list leaves out further states, from −33 up.", "This order shifts atoms by up to 0.07 Å, which is averaged out in the structure above. Before that averaging, Fe has 6 O at 1.93 to 2.31 Å.", "Band gap (BLYP): 0.06 eV, indirect. The least direct gap is 0.09 eV. That is in the zone of the magnetic cell, which is twice as large as the crystal's primitive cell and folds its bands."]}, "run_times": {"this_calculation": ["The learned potential PET-OMat, first guess at the structure, which DFT may not use (20 atoms): 7 s on 4 vCPUs (AMD EPYC).", "Our DFT code, BLYP single point, 17 runs: from 7 s (20 atoms, 72 k-points, light settings) to 2.0 min (40 atoms, 36 k-points, spin-polarised, light settings) on 4 vCPUs, summing to 9.5 min.", "Our DFT code, BLYP single point, 15 runs (spin-polarised): from 10 s (40 atoms, 36 k-points, light settings) to 4.1 min (40 atoms, 210 k-points) on 16 vCPUs, summing to 9.6 min.", "Our DFT code, BLYP relaxation, 4 runs (spin-polarised): from 34 s (20 atoms, 160 k-points, 3 steps) to 6.7 min (40 atoms, 80 k-points, 11 steps) on 16 vCPUs, summing to 14 min.", "Our DFT code, BLYP single point with band energies, 6 runs (40 atoms, 210 k-points, spin-polarised): from 3.3 min (bands at 86 k-points) to 8.7 min (bands at 66 k-points) on 16 vCPUs, summing to 41 min.", "Together these used 18 vCPU-hours."]}}